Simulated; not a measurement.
{"formula": "Nb12WO33", "space_group": "C2", "property": "elastic stiffness", "method": {"name": "r²SCAN, from the stresses under strains of about 1% with the atoms relaxed, at 0 K", "program": "dft", "known_error": "In our tests of r²SCAN on semiconductors and insulators without moments, the bulk modulus was typically 6% from the measured one (167 crystals), and the shear modulus 4%, mostly too high (57)."}, "notes": ["The constants are the independent ones, in Voigt's notation, with x along a and y in the plane of a and b.", "The first three moduli are a polycrystal's, as Hill's means of Reuss's and Voigt's bounds, and they give the sound speeds and the Debye temperature. The hydrostatic bulk modulus is a single crystal's, in the limit of zero pressure. The minimum conductivity is Cahill's estimate of what vibrations alone would carry in the same solid fully disordered, at high temperature, and isn't the crystal's.", "An elastically stable crystal can still have unstable vibrations.", "The values leave out spin–orbit coupling.", "The remaining notes are on the crystal's structure and ground state.", "The gap in r²SCAN is typically 20 to 30% too narrow, by our tests."], "structure": {"cell": {"a": 22.432, "b": 3.822, "c": 17.837, "beta": 123.4}, "sites": [["Nb", "4c", 0.035, 0.0085, 0.2867], ["Nb", "4c", 0.0828, -0.0323, 0.619], ["Nb", "4c", 0.1311, 0.5122, 0.2324], ["Nb", "4c", 0.1333, 0.9962, 0.9543], ["Nb", "4c", 0.2011, 0.0061, 0.5262], ["Nb", "4c", 0.248, 0.5003, 0.1375], ["W", "2a", 0, 0.2537, 0], ["O", "2b", 0, -0.0071, 0.5], ["O", "4c", 0.0241, 0.0035, 0.6735], ["O", "4c", 0.0338, 0.5079, 0.0986], ["O", "4c", 0.0496, 0.0037, 0.8442], ["O", "4c", 0.0496, 0.5077, 0.2708], ["O", "4c", 0.072, 1.0018, 0.0137], ["O", "4c", 0.0903, 0.494, 0.6313], ["O", "4c", 0.1055, 0.0087, 0.2316], ["O", "4c", 0.1223, 0.007, 0.4038], ["O", "4c", 0.1479, 0.0019, 0.5749], ["O", "4c", 0.1494, 0.5006, 0.9908], ["O", "4c", 0.1748, -0.0022, 0.7504], ["O", "4c", 0.1793, 0.5054, 0.1763], ["O", "4c", 0.1969, 0.0029, 0.9189], ["O", "4c", 0.2067, 0.5074, 0.349], ["O", "4c", 0.2218, 0.5063, 0.5195], ["O", "4c", 0.2243, 1.0013, 0.1029]], "relaxed_in": "r²SCAN", "starting_structure": "a calculated one from the Materials Project"}, "values": {"bulk_modulus_GPa": 170, "shear_modulus_GPa": 68.3, "young_modulus_GPa": 181, "poisson_ratio": 0.32, "elastically_stable": true, "elastic_constants_GPa": {"C11": 294, "C12": 128, "C13": 80.9, "C22": 293, "C23": 111, "C33": 304, "C44": 51.7, "C55": 83.7, "C66": 47.5, "C15": -45.3, "C25": -5.4, "C35": 49.2, "C46": 2.3}, "density_g_per_cm3": 4.75, "hydrostatic_bulk_modulus_GPa": 170, "bulk_modulus_bounds_GPa": [170, 170], "shear_modulus_bounds_GPa": [61.8, 74.7], "universal_anisotropy_index": 1.0, "bulk_over_shear_modulus": 2.49, "young_moduli_along_x_y_z_GPa": [201, 217, 215], "linear_compressibilities_along_x_y_z_per_TPa": [2.07, 1.7, 2.12], "longitudinal_sound_speed_km_per_s": 7.41, "transverse_sound_speed_km_per_s": 3.79, "mean_sound_speed_km_per_s": 4.25, "debye_temperature_K": 526, "minimum_lattice_thermal_conductivity_W_per_m_K": 1.4}, "ground_state": {"method": "r²SCAN", "program": "dft", "energy_above_hull_meV_per_atom": 0, "magnetic_order": "none"}, "run_times": {"this_property": ["r²SCAN relaxation in a fixed cell for the elastic constants, 9 runs (46 atoms, 48 k-points): from 74 s (4 steps) to 4.5 min (11 steps) on 16 vCPUs (AMD EPYC), summing to 28 min."]}}